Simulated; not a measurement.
{"material": "amorphous Be₀.₇Y₀.₃O₁.₁₅ on monolayer MoS₂", "family": "amorphous insulators on monolayer channels", "design": {"channel": "MoS2", "host": "Be", "guest": "Y", "share": 0.3, "nitrogen": 0}, "what": "one periodic stack of amorphous Be₀.₇Y₀.₃O₁.₁₅ and monolayer MoS₂, with two interfaces", "formula": "Be46Mo12Y20H8O80S24", "method": "A stack is periodic, with one perfect trigonal prismatic sheet of 12 formula units between the two faces of a film of the insulator. The film was melted and quenched alone by the learned potential PET-MAD, with every mass set to 25 u, and four hydrogens on each face, which extra anions balance (two H₂O in an oxide). Restraints kept it within 21 Å, the anions apart, and each hydrogen on an anion near its face. That potential, with D3's dispersion, laid the sheet on the film and set the stack's height. Then r²SCAN+rVV10 relaxed its atoms for up to about eight steps at Γ, and r²SCAN at one other k-point lined up the sheet and the film's middle by the potentials at their atoms. The insulator's edges are medians over 6 cells of the glass alone, which PET-MAD quenched and r²SCAN relaxed. They are from PBE0 with 1/ε∞ of exact exchange, in one snapshot of PET-MAD's zero-point and 300 K vibrations. The sheet is cut from the 2H crystal, as r²SCAN+rVV10 relaxes that. Its edges are the free sheet's in HSE06, each moved as spin–orbit coupling moves r²SCAN's. The code is our DFT code, but for the crystal, the spin–orbit shifts and the glass's ε∞, which are VASP's.", "check_against_measurements": {"summary": "This method failed its check, against 20 barriers for holes by photoemission on MoS₂ and WS₂ of one or more layers. A change of insulator was 1.31 eV off (root mean square), where 0.5 was allowed and predicting no change gives 1.28. The values were 1.0 eV off, and the worst, one each of TiO₂ and ZnO, 2.5 eV. Three changes of channel on silica were 0.95 eV off, against 0.57. Six conduction edges by internal photoemission were from 0.4 eV too low to 1.4 eV too high. These figures are from before hydrogen was tethered to the anions in the melt. The channel's gap, which the barrier for electrons subtracts, is unchecked, as are the density, the permittivity and the bonds.", "properties": {}}, "caveats": ["The barriers rest on the dipoles of the film's faces, which the potential and the assumed amount of hydrogen set, and the standard errors leave that out. The potential feels no long-range field, and nothing keeps a film unpolarised. So a stack's barriers are for the film's middle, between faces whose own can differ by 2 eV. An insulator that is grown on a sheet may meet it quite differently, and its screening of the sheet's gap isn't included.", "A stack has a gap if r²SCAN gives it over 0.3 eV at its one k-point. The others are averaged in, and the mean is unsound if they are the majority.", "By our own rule, a cell is partly crystallised if its cations' strongest Bragg peak is over half a perfect crystal's. Glassy ones have 0.15 to 0.4 of it, and some lie between.", "The hybrid's gaps of these glasses can miss those of real films by about 2 eV either way. Silica's is 9.9 eV against a measured 8.9 (Afanas'ev and Stesmans, 2000).", "The quick quench leaves defects in some films, such as molecules of water, or silicon with under four anions."], "this_stack": {"electron_barrier_ev": 3.709, "hole_barrier_ev": 1.148, "r2scan_gap_at_one_k_point_ev": 1.811}, "mean_of_all_stacks": {"electron_barrier_ev": 3.649, "hole_barrier_ev": 1.206, "percent_with_a_gap": 100.0}, "partly_crystallised": false, "strongest_bragg_peak_of_the_cations": 0.159, "closest_pair_across_without_hydrogen": {"atoms": "S–O", "angstrom": 2.93}, "hydrogens_on_no_anion": 0, "oxygens_with_two_or_more_hydrogens": 0, "quench_ps": 15.0, "structure_from_learned_potential": {"lattice_angstrom": [[11.0, 0.0, 0.0], [-5.5, 9.526, 0.0], [0.0, 0.0, 24.988]], "sites_fractional": [["Mo", 0.1932, 0.6978, 0.0546], ["S", 0.8606, 0.3636, 0.9933], ["S", 0.861, 0.3639, 0.1178], ["Mo", 0.3599, 0.0311, 0.0547], ["S", 0.026, 0.6971, 0.9927], ["S", 0.0283, 0.6979, 0.1174], ["Mo", 0.1939, 0.1975, 0.0553], ["S", 0.8605, 0.8631, 0.993], ["S", 0.862, 0.8654, 0.1178], ["Mo", 0.3609, 0.5301, 0.0554], ["S", 0.0273, 0.1979, 0.993], ["S", 0.0267, 0.1977, 0.1173], ["Mo", 0.5273, 0.8648, 0.0552], ["S", 0.1948, 0.5312, 0.9927], ["S", 0.1931, 0.5314, 0.1169], ["Mo", 0.5265, 0.3634, 0.0558], ["S", 0.1934, 0.0317, 0.9931], ["S", 0.1943, 0.0309, 0.1172], ["Mo", 0.6956, 0.6978, 0.0562], ["S", 0.361, 0.3639, 0.9931], ["S", 0.3598, 0.3639, 0.1179], ["Mo", 0.861, 0.0305, 0.0548], ["S", 0.5302, 0.6983, 0.995], ["S", 0.5269, 0.6983, 0.1176], ["Mo", 0.6935, 0.1988, 0.0554], ["S", 0.3607, 0.8635, 0.992], ["S", 0.3593, 0.864, 0.1167], ["Mo", 0.8606, 0.5301, 0.0555], ["S", 0.5272, 0.1988, 0.9934], ["S", 0.5256, 0.1962, 0.1176], ["Mo", 0.0275, 0.8643, 0.0552], ["S", 0.6932, 0.5309, 0.9942], ["S", 0.694, 0.53, 0.1183], ["Mo", 0.0264, 0.3635, 0.055], ["S", 0.6939, 0.0329, 0.9934], ["S", 0.6947, 0.032, 0.1163], ["Y", 0.9455, 0.4284, 0.6879], ["O", 0.9841, 0.0592, 0.3914], ["Be", 0.3353, 0.7973, 0.3318], ["O", 0.4569, 0.4213, 0.7209], ["Y", 0.5702, 0.4726, 0.5224], ["Be", 0.8449, 0.6662, 0.5525], ["Be", 0.6793, 0.2654, 0.8647], ["Be", 0.4668, 0.2706, 0.8275], ["O", 0.0345, 0.9333, 0.8114], ["Be", 0.3901, 0.4876, 0.4104], ["O", 0.4601, 0.63, 0.8827], ["Y", 0.2126, 0.8077, 0.4248], ["Be", 0.5933, 0.4084, 0.7398], ["Be", 0.3158, 0.9321, 0.6783], ["Be", 0.3775, 0.0111, 0.8633], ["O", 0.9974, 0.7954, 0.5573], ["Y", 0.6302, 0.6722, 0.3321], ["Be", 0.2061, 0.2605, 0.8167], ["O", 0.587, 0.9107, 0.6518], ["Be", 0.0859, 0.784, 0.7298], ["Y", 0.8591, 0.8306, 0.4474], ["Be", 0.6623, 0.9242, 0.4045], ["Y", 0.1725, 0.3094, 0.6104], ["Be", 0.891, 0.2703, 0.7978], ["O", 0.2422, 0.1833, 0.449], ["O", 0.4457, 0.4119, 0.4423], ["O", 0.6269, 0.0386, 0.4066], ["Y", 0.576, 0.0792, 0.779], ["Be", 0.166, 0.0584, 0.8481], ["O", 0.7558, 0.2087, 0.8308], ["O", 0.236, 0.4468, 0.4285], ["O", 0.7307, 0.5647, 0.5909], ["Y", 0.6334, 0.1349, 0.6384], ["O", 0.5186, 0.2595, 0.4892], ["O", 0.7937, 0.6222, 0.4929], ["O", 0.8141, 0.7053, 0.3771], ["O", 0.7231, 0.2801, 0.3448], ["Be", 0.3375, 0.9192, 0.569], ["Be", 0.8235, 0.2989, 0.5555], ["O", 0.6732, 0.9393, 0.7534], ["O", 0.2797, 0.206, 0.6393], ["Be", 0.419, 0.4834, 0.8576], ["O", 0.9568, 0.2658, 0.5578], ["Y", 0.9888, 0.926, 0.6456], ["O", 0.4939, 0.6191, 0.5092], ["O", 0.2201, 0.9559, 0.8716], ["Be", 0.5467, 0.8244, 0.2518], ["O", 0.5871, 0.7067, 0.2464], ["O", 0.9149, 0.1477, 0.7791], ["O", 0.4036, 0.895, 0.836], ["O", 0.7663, 0.4129, 0.8861], ["Be", 0.0855, 0.7419, 0.5256], ["Be", 0.5119, 0.729, 0.4687], ["O", 0.6597, 0.8324, 0.4496], ["O", 0.2807, 0.8441, 0.6249], ["O", 0.1624, 0.9274, 0.6995], ["O", 0.4126, 0.5221, 0.6034], ["O", 0.0945, 0.9205, 0.4413], ["Be", 0.5206, 0.1909, 0.5436], ["Be", 0.3733, 0.0885, 0.3497], ["Y", 0.9442, 0.3679, 0.3572], ["O", 0.4848, 0.1685, 0.2963], ["O", 0.2188, 0.6571, 0.3641], ["O", 0.6384, 0.4695, 0.3379], ["O", 0.6827, 0.9028, 0.8846], ["Y", 0.3212, 0.1786, 0.7248], ["O", 0.2746, 0.4159, 0.8322], ["Y", 0.8449, 0.9415, 0.8215], ["Be", 0.7058, 0.4211, 0.6194], ["O", 0.2235, 0.0874, 0.3501], ["O", 0.5526, 0.3001, 0.5951], ["O", 0.3961, 0.8817, 0.7277], ["Y", 0.3012, 0.6864, 0.8781], ["O", 0.51, 0.1638, 0.8614], ["O", 0.8101, 0.3562, 0.6137], ["O", 0.7527, 0.9902, 0.5701], ["O", 0.4691, 0.6795, 0.7031], ["Y", 0.6822, 0.2399, 0.4401], ["O", 0.6462, 0.1444, 0.544], ["O", 0.3392, 0.93, 0.3564], ["O", 0.9498, 0.0573, 0.4905], ["O", 0.0426, 0.6286, 0.4812], ["O", 0.2601, 0.639, 0.7931], ["Be", 0.8096, 0.5695, 0.7231], ["Be", 0.2765, 0.339, 0.4655], ["O", 0.717, 0.7154, 0.846], ["Y", 0.0712, 0.4312, 0.4962], ["O", 0.3681, 0.7336, 0.454], ["O", 0.8384, 0.3914, 0.5053], ["Be", 0.6636, 0.566, 0.8241], ["Be", 0.8054, 0.0736, 0.7259], ["O", 0.0702, 0.5692, 0.8665], ["Be", 0.1195, 0.8631, 0.8252], ["O", 0.6457, 0.9768, 0.2336], ["Be", 0.707, 0.9, 0.6219], ["Be", 0.8801, 0.0502, 0.3471], ["O", 0.8855, 0.1741, 0.3177], ["O", 0.4544, 0.8235, 0.2954], ["O", 0.4649, 0.8712, 0.5513], ["Be", 0.5454, 0.8463, 0.7127], ["O", 0.363, 0.0759, 0.5648], ["O", 0.0381, 0.0792, 0.5833], ["Be", 0.3361, 0.7539, 0.5155], ["O", 0.7011, 0.4505, 0.684], ["Be", 0.3044, 0.8017, 0.7792], ["O", 0.2569, 0.6033, 0.5475], ["Y", 0.2978, 0.4892, 0.7449], ["Be", 0.4232, 0.2577, 0.4381], ["O", 0.7639, 0.1924, 0.7092], ["O", 0.9918, 0.4204, 0.7743], ["Be", 0.6217, 0.9887, 0.5453], ["Y", 0.3633, 0.7058, 0.6283], ["O", 0.7155, 0.5507, 0.7693], ["O", 0.4489, 0.6192, 0.3786], ["O", 0.9632, 0.6453, 0.7063], ["O", 0.9339, 0.2656, 0.4314], ["Y", 0.6352, 0.0609, 0.3172], ["Be", 0.3971, 0.1753, 0.6185], ["Be", 0.311, 0.619, 0.4026], ["Be", 0.915, 0.0947, 0.5494], ["Be", 0.1361, 0.0669, 0.405], ["Y", 0.5867, 0.5838, 0.6594], ["O", 0.4329, 0.0984, 0.6692], ["Be", 0.0913, 0.5566, 0.8047], ["O", 0.938, 0.071, 0.6906], ["Be", 0.9575, 0.1371, 0.4394], ["Y", 0.1589, 0.0415, 0.5198], ["O", 0.7289, 0.9141, 0.3487], ["Be", 0.7688, 0.5474, 0.3756], ["O", 0.2981, 0.1839, 0.8178], ["O", 0.7605, 0.8035, 0.6424], ["O", 0.2431, 0.8416, 0.5167], ["O", 0.1464, 0.7769, 0.7845], ["O", 0.5254, 0.4343, 0.846], ["Be", 0.0223, 0.1616, 0.7375], ["Be", 0.3585, 0.5345, 0.5434], ["Be", 0.6131, 0.7399, 0.8767], ["O", 0.1594, 0.4687, 0.669], ["O", 0.2522, 0.3627, 0.5261], ["O", 0.5319, 0.2585, 0.7672], ["O", 0.8392, 0.4809, 0.4102], ["Be", 0.8766, 0.5322, 0.4714], ["O", 0.482, 0.2112, 0.3899], ["O", 0.1727, 0.2526, 0.7498], ["O", 0.0811, 0.1433, 0.8634], ["Be", 0.5891, 0.3074, 0.3399], ["H", 0.6265, 0.6995, 0.2131], ["H", 0.729, 0.005, 0.2126], ["H", 0.1623, 0.0303, 0.3221], ["H", 0.4534, 0.1757, 0.2613], ["H", 0.9729, 0.521, 0.879], ["H", 0.0925, 0.1956, 0.8956], ["H", 0.7164, 0.4503, 0.9051], ["H", 0.6406, 0.958, 0.8924]]}, "structure_after_r2scan": {"lattice_angstrom": [[11.0, 0.0, 0.0], [-5.5, 9.526, 0.0], [0.0, 0.0, 24.988]], "sites_fractional": [["Mo", 0.2426, 0.7633, 0.0561], ["S", 0.9093, 0.4291, 0.9937], ["S", 0.9097, 0.4299, 0.1191], ["Mo", 0.4087, 0.096, 0.0569], ["S", 0.0757, 0.7629, 0.9935], ["S", 0.0762, 0.7628, 0.1187], ["Mo", 0.2427, 0.2624, 0.0569], ["S", 0.9093, 0.9288, 0.9935], ["S", 0.9094, 0.93, 0.1188], ["Mo", 0.4096, 0.5955, 0.0569], ["S", 0.0765, 0.2628, 0.9939], ["S", 0.0749, 0.2623, 0.1187], ["Mo", 0.5761, 0.9305, 0.0569], ["S", 0.2437, 0.5962, 0.9938], ["S", 0.2422, 0.5963, 0.1187], ["Mo", 0.5755, 0.4289, 0.0567], ["S", 0.2429, 0.0967, 0.9939], ["S", 0.2418, 0.0955, 0.1193], ["Mo", 0.7431, 0.7629, 0.0566], ["S", 0.4089, 0.4285, 0.9942], ["S", 0.4092, 0.429, 0.1195], ["Mo", 0.909, 0.0959, 0.0558], ["S", 0.5756, 0.763, 0.9957], ["S", 0.5762, 0.7634, 0.119], ["Mo", 0.7428, 0.2638, 0.0564], ["S", 0.4097, 0.9305, 0.9938], ["S", 0.4086, 0.929, 0.1192], ["Mo", 0.9097, 0.5959, 0.0562], ["S", 0.5746, 0.262, 0.9946], ["S", 0.5759, 0.2627, 0.1194], ["Mo", 0.076, 0.9294, 0.0562], ["S", 0.7421, 0.5955, 0.9938], ["S", 0.743, 0.596, 0.1189], ["Mo", 0.0754, 0.4293, 0.0564], ["S", 0.7419, 0.0972, 0.9937], ["S", 0.7439, 0.0975, 0.1185], ["Y", 0.9323, 0.4179, 0.6869], ["O", 0.9682, 0.037, 0.3895], ["Be", 0.3204, 0.7758, 0.3307], ["O", 0.4505, 0.4087, 0.7203], ["Y", 0.5571, 0.453, 0.5204], ["Be", 0.832, 0.6484, 0.5501], ["Be", 0.6616, 0.2365, 0.8683], ["Be", 0.4637, 0.2582, 0.8276], ["O", 0.0317, 0.9358, 0.8069], ["Be", 0.37, 0.4616, 0.407], ["O", 0.478, 0.6231, 0.8904], ["Y", 0.2028, 0.7899, 0.4242], ["Be", 0.5857, 0.3947, 0.739], ["Be", 0.2985, 0.9227, 0.6811], ["Be", 0.3603, 0.9841, 0.8643], ["O", 0.9831, 0.7779, 0.5541], ["Y", 0.6154, 0.6497, 0.3326], ["Be", 0.2085, 0.266, 0.8197], ["O", 0.5842, 0.9046, 0.6518], ["Be", 0.0676, 0.7686, 0.7293], ["Y", 0.8478, 0.8094, 0.4454], ["Be", 0.6472, 0.8988, 0.4032], ["Y", 0.1533, 0.292, 0.6103], ["Be", 0.8747, 0.2703, 0.7977], ["O", 0.2276, 0.1645, 0.448], ["O", 0.4307, 0.3934, 0.4412], ["O", 0.6146, 0.0151, 0.4075], ["Y", 0.5599, 0.0601, 0.7781], ["Be", 0.1618, 0.0543, 0.8458], ["O", 0.7414, 0.1891, 0.8322], ["O", 0.2191, 0.4247, 0.4281], ["O", 0.7181, 0.551, 0.5897], ["Y", 0.6167, 0.1256, 0.6393], ["O", 0.5042, 0.24, 0.4883], ["O", 0.7791, 0.6004, 0.4907], ["O", 0.8026, 0.6838, 0.3752], ["O", 0.7055, 0.2559, 0.3446], ["Be", 0.3211, 0.9027, 0.5701], ["Be", 0.8088, 0.2793, 0.5547], ["O", 0.682, 0.9305, 0.7521], ["O", 0.2595, 0.1883, 0.6411], ["Be", 0.4332, 0.4795, 0.862], ["O", 0.9423, 0.2465, 0.5568], ["Y", 0.9809, 0.9212, 0.6475], ["O", 0.4809, 0.6001, 0.5118], ["O", 0.2051, 0.9451, 0.8693], ["Be", 0.5361, 0.8051, 0.251], ["O", 0.5773, 0.6877, 0.2462], ["O", 0.9122, 0.1562, 0.7778], ["O", 0.3815, 0.8633, 0.839], ["O", 0.7409, 0.3777, 0.8969], ["Be", 0.0719, 0.7236, 0.5236], ["Be", 0.4971, 0.7058, 0.4694], ["O", 0.6425, 0.7996, 0.4457], ["O", 0.2702, 0.8324, 0.6276], ["O", 0.1448, 0.9154, 0.7014], ["O", 0.3941, 0.5051, 0.6062], ["O", 0.0827, 0.9009, 0.4398], ["Be", 0.504, 0.173, 0.5433], ["Be", 0.3587, 0.0682, 0.3485], ["Y", 0.9273, 0.3442, 0.3552], ["O", 0.4697, 0.1483, 0.2953], ["O", 0.205, 0.6386, 0.364], ["O", 0.6236, 0.4471, 0.3371], ["O", 0.6956, 0.9, 0.8885], ["Y", 0.3106, 0.1675, 0.7264], ["O", 0.2858, 0.4269, 0.8367], ["Y", 0.8445, 0.9473, 0.8197], ["Be", 0.694, 0.4065, 0.6175], ["O", 0.2088, 0.0657, 0.3488], ["O", 0.5371, 0.2866, 0.5941], ["O", 0.3644, 0.8897, 0.7345], ["Y", 0.2928, 0.6357, 0.8694], ["O", 0.4938, 0.1385, 0.8614], ["O", 0.7968, 0.3406, 0.6124], ["O", 0.7391, 0.9684, 0.5663], ["O", 0.4725, 0.6735, 0.7021], ["Y", 0.6688, 0.2187, 0.4394], ["O", 0.6301, 0.1261, 0.5453], ["O", 0.3313, 0.9118, 0.3554], ["O", 0.9372, 0.0379, 0.4886], ["O", 0.03, 0.6095, 0.4798], ["O", 0.2412, 0.6248, 0.7858], ["Be", 0.7999, 0.557, 0.72], ["Be", 0.2625, 0.3208, 0.4655], ["O", 0.7235, 0.7145, 0.8428], ["Y", 0.0572, 0.4124, 0.4949], ["O", 0.3551, 0.7119, 0.4545], ["O", 0.8246, 0.3717, 0.5042], ["Be", 0.6668, 0.5629, 0.822], ["Be", 0.8059, 0.0773, 0.7255], ["O", 0.0657, 0.5572, 0.8674], ["Be", 0.0993, 0.8496, 0.8249], ["O", 0.634, 0.9584, 0.232], ["Be", 0.6994, 0.8894, 0.6197], ["Be", 0.8631, 0.0272, 0.3451], ["O", 0.8675, 0.1506, 0.3158], ["O", 0.4361, 0.8002, 0.2922], ["O", 0.4503, 0.8524, 0.5526], ["Be", 0.5829, 0.8325, 0.707], ["O", 0.3459, 0.0593, 0.5649], ["O", 0.0237, 0.0618, 0.582], ["Be", 0.3213, 0.7343, 0.516], ["O", 0.691, 0.4337, 0.6827], ["Be", 0.2856, 0.7898, 0.7821], ["O", 0.2419, 0.585, 0.5488], ["Y", 0.2962, 0.485, 0.7413], ["Be", 0.4079, 0.2379, 0.4374], ["O", 0.7467, 0.1797, 0.7102], ["O", 0.959, 0.4232, 0.7748], ["Be", 0.6065, 0.9714, 0.5459], ["Y", 0.3558, 0.6964, 0.6279], ["O", 0.709, 0.5402, 0.767], ["O", 0.4269, 0.5926, 0.3751], ["O", 0.9509, 0.6364, 0.7009], ["O", 0.9193, 0.2451, 0.4301], ["Y", 0.6148, 0.0367, 0.3175], ["Be", 0.3784, 0.1604, 0.6185], ["Be", 0.2956, 0.5979, 0.4019], ["Be", 0.9015, 0.0757, 0.5471], ["Be", 0.1221, 0.0464, 0.4037], ["Y", 0.5774, 0.566, 0.6569], ["O", 0.4173, 0.0894, 0.6689], ["Be", 0.069, 0.5686, 0.8015], ["O", 0.9417, 0.0813, 0.6898], ["Be", 0.9429, 0.1165, 0.4373], ["Y", 0.1418, 0.0218, 0.5187], ["O", 0.7114, 0.8911, 0.3466], ["Be", 0.7556, 0.5253, 0.374], ["O", 0.2968, 0.186, 0.8203], ["O", 0.7501, 0.7957, 0.6464], ["O", 0.2303, 0.8229, 0.517], ["O", 0.1074, 0.7419, 0.7873], ["O", 0.5343, 0.4268, 0.8476], ["Be", 0.0229, 0.1706, 0.7379], ["Be", 0.3438, 0.5155, 0.5454], ["Be", 0.627, 0.7374, 0.8793], ["O", 0.1467, 0.4526, 0.6711], ["O", 0.2396, 0.3447, 0.5264], ["O", 0.5249, 0.2456, 0.7678], ["O", 0.8261, 0.4593, 0.4087], ["Be", 0.8633, 0.512, 0.4698], ["O", 0.4661, 0.1897, 0.3895], ["O", 0.1716, 0.2547, 0.7545], ["O", 0.0777, 0.1445, 0.8628], ["Be", 0.5736, 0.2854, 0.3396], ["H", 0.6266, 0.687, 0.2146], ["H", 0.7266, 0.9891, 0.2186], ["H", 0.1467, 0.0099, 0.3206], ["H", 0.4361, 0.1588, 0.2613], ["H", 0.9708, 0.5033, 0.8813], ["H", 0.0855, 0.1874, 0.8971], ["H", 0.6817, 0.419, 0.9001], ["H", 0.6481, 0.9498, 0.8984]]}, "definitions": "The barrier for holes is the channel's valence edge less the insulator's, and that for electrons is the insulator's conduction edge less the channel's. By our own rule, the glass's valence edge passes over one filled level for every 20 anions, which in oxides usually puts it 0.2 to 0.7 eV under the highest, and with nitrogen can put it further. Its conduction edge passes over up to as many empty levels that are spread over fewer than ten atoms.", "run_times": ["r²SCAN and HSE06 on the channel in our DFT code, 2 runs (3 to 12 atoms): 8 to 30 s each on 16 vCPUs (AMD EPYC, Intel Xeon).", "melt, quench and vibrations of the glass with PET-MAD, 6 runs (129 atoms): 2,192 to 3,341 s each on 4 vCPUs (AMD EPYC).", "r²SCAN relaxation of the glass in our DFT code, 6 runs (129 atoms): 73 to 225 s each on 16 vCPUs (AMD EPYC, Intel Xeon).", "levels of the glass in our DFT code, once with HSE06 and twice with dielectric-dependent PBE0, 6 runs (129 atoms): 179 to 435 s each on 16 vCPUs (AMD EPYC, Intel Xeon).", "melt and quench of the film with PET-MAD, 16 runs (154 atoms): 1,978 to 3,199 s each on 4 vCPUs (AMD EPYC).", "relaxation of the sheet on the film with PET-MAD and D3, 16 runs (190 atoms): 588 to 1,323 s each on 4 vCPUs (AMD EPYC).", "r²SCAN+rVV10 relaxation of the stack in our DFT code, 16 runs (190 atoms): 67 to 285 s each on 16 vCPUs (AMD EPYC)."]}